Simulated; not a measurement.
{"formula": "Nd2MoTe4O14", "space_group": "P-1", "property": "electric field gradients and quadrupole couplings", "method": {"name": "r²SCAN", "program": "our DFT code", "known_error": "In our tests on 74 crystals, 83 quadrupole couplings of various elements lay typically 10% from the measured ones, and within 25% four times in five, though small ones can be far off."}, "notes": ["The gradients are for atoms at rest. Vzz is the tensor's principal value of largest size. A coupling is the size of eQVzz/h, for the isotope's tabulated quadrupole moment Q (Stone, IAEA, INDC(NDS)-0833, 2021). A site's number counts its element's sites in the structure's order.", "Spin–orbit coupling is left out, which can move the gradients at and beside Te. In our tests it moved some heavy elements' by next to nothing, and Bi's in Bi₂Se₃ by over half.", "Any hyperfine field from the 4f moments of Nd is left out.", "The remaining notes are on the crystal's structure and ground state.", "Nd is calculated as trivalent, with its 4f electrons held in the core, so their moment and levels are left out. Its PAW file is pslibrary's, regenerated with an added f projector that was set by agreement with VASP.", "The gap in r²SCAN is usually too narrow, but the 4f levels that are left out, above all Pr's and Tb's, can really lie inside a wide gap, and make the real one narrower still.", "The ground state's values with spin–orbit coupling are our DFT code's without it, plus the changes that VASP finds in r²SCAN, since our DFT code can't add it with our PAW files that hold 4f electrons in the core."], "caution": "Some of these results are doubtful; see the notes after them.", "structure": {"cell": {"a": 6.976, "b": 10.011, "c": 10.171, "alpha": 89.97, "beta": 72.74, "gamma": 86.74}, "sites": [["Nd", "2i", 0.1468, 0.1906, 0.4143], ["Nd", "2i", 0.2823, 0.9626, 0.713], ["Mo", "2i", 0.022, 0.4651, 0.7308], ["Te", "2i", 0.1365, 0.2283, 0.0405], ["Te", "2i", 0.2392, 0.8917, 0.2183], ["Te", "2i", 0.4254, 0.6675, 0.8707], ["Te", "2i", 0.44, 0.7083, 0.456], ["O", "2i", -0.0009, 0.9167, 0.3649], ["O", "2i", 0.0826, 0.1071, 0.1888], ["O", "2i", 0.0956, 0.3793, 0.5697], ["O", "2i", 0.1074, 0.6383, 0.1385], ["O", "2i", 0.1323, 0.386, 0.2702], ["O", "2i", 0.1903, 0.1079, 0.8966], ["O", "2i", 0.2039, 0.7931, 0.5679], ["O", "2i", 0.2101, 0.7961, 0.9033], ["O", "2i", 0.2433, 0.51, 0.7654], ["O", "2i", 0.365, 0.7342, 0.2897], ["O", "2i", 0.378, 0.0069, 0.2962], ["O", "2i", 0.4018, 0.1462, 0.5488], ["O", "2i", 0.4279, 0.2171, 0.0433], ["O", "2i", 0.4808, 0.2697, 0.3101]], "relaxed_in": "r²SCAN", "starting_structure": "a measured one from the Crystallography Open Database"}, "values": {"sites": {"Nd1": {"Vzz_1e21_V_per_m2": null}, "Nd2": {"Vzz_1e21_V_per_m2": null}, "Mo": {"Vzz_1e21_V_per_m2": 2.94, "asymmetry": 0.54, "isotope": "95Mo", "quadrupole_coupling_size_MHz": 1.56, "highest_NQR_line_MHz": 0.445}, "Te1": {"Vzz_1e21_V_per_m2": -52.1, "asymmetry": 0.58}, "Te2": {"Vzz_1e21_V_per_m2": -52.7, "asymmetry": 0.52}, "Te3": {"Vzz_1e21_V_per_m2": -50.8, "asymmetry": 0.22}, "Te4": {"Vzz_1e21_V_per_m2": -51.0, "asymmetry": 0.39}, "O1": {"Vzz_1e21_V_per_m2": 11.1, "asymmetry": 0.07, "Vzz_axis": "towards a neighbouring Te", "isotope": "17O", "quadrupole_coupling_size_MHz": 6.84, "highest_NQR_line_MHz": 2.05}, "O2": {"Vzz_1e21_V_per_m2": 11.1, "asymmetry": 0.26, "Vzz_axis": "towards a neighbouring Te", "isotope": "17O", "quadrupole_coupling_size_MHz": 6.86, "highest_NQR_line_MHz": 2.03}, "O3": {"Vzz_1e21_V_per_m2": 2.16, "asymmetry": 0.62, "Vzz_axis": "towards a neighbouring Mo", "isotope": "17O", "quadrupole_coupling_size_MHz": 1.34, "highest_NQR_line_MHz": 0.377}, "O4": {"Vzz_1e21_V_per_m2": -1.33, "asymmetry": 0.95, "Vzz_axis": "at 78° to its shortest bond (to Mo)", "isotope": "17O", "quadrupole_coupling_size_MHz": 0.822, "highest_NQR_line_MHz": 0.219}, "O5": {"Vzz_1e21_V_per_m2": 2.18, "asymmetry": 0.14, "Vzz_axis": "towards a neighbouring Mo", "isotope": "17O", "quadrupole_coupling_size_MHz": 1.35, "highest_NQR_line_MHz": 0.402}, "O6": {"Vzz_1e21_V_per_m2": 11.0, "asymmetry": 0.09, "Vzz_axis": "towards a neighbouring Te", "isotope": "17O", "quadrupole_coupling_size_MHz": 6.82, "highest_NQR_line_MHz": 2.04}, "O7": {"Vzz_1e21_V_per_m2": 10.7, "asymmetry": 0.25, "Vzz_axis": "towards a neighbouring Te", "isotope": "17O", "quadrupole_coupling_size_MHz": 6.6, "highest_NQR_line_MHz": 1.95}, "O8": {"Vzz_1e21_V_per_m2": 11.7, "asymmetry": 0.44, "Vzz_axis": "towards a neighbouring Te", "isotope": "17O", "quadrupole_coupling_size_MHz": 7.23, "highest_NQR_line_MHz": 2.1}, "O9": {"Vzz_1e21_V_per_m2": 2.81, "asymmetry": 0.73, "Vzz_axis": "at 23° to its shortest bond (to Mo)", "isotope": "17O", "quadrupole_coupling_size_MHz": 1.74, "highest_NQR_line_MHz": 0.481}, "O10": {"Vzz_1e21_V_per_m2": 12.7, "asymmetry": 0.24, "Vzz_axis": "at 22° to its shortest bond (to Te)", "isotope": "17O", "quadrupole_coupling_size_MHz": 7.83, "highest_NQR_line_MHz": 2.32}, "O11": {"Vzz_1e21_V_per_m2": 10.6, "asymmetry": 0.35, "Vzz_axis": "towards a neighbouring Te", "isotope": "17O", "quadrupole_coupling_size_MHz": 6.56, "highest_NQR_line_MHz": 1.92}, "O12": {"Vzz_1e21_V_per_m2": 11.6, "asymmetry": 0.13, "Vzz_axis": "towards a neighbouring Te", "isotope": "17O", "quadrupole_coupling_size_MHz": 7.19, "highest_NQR_line_MHz": 2.15}, "O13": {"Vzz_1e21_V_per_m2": 11.3, "asymmetry": 0.58, "Vzz_axis": "at 20° to its shortest bond (to Te)", "isotope": "17O", "quadrupole_coupling_size_MHz": 6.99, "highest_NQR_line_MHz": 1.98}, "O14": {"Vzz_1e21_V_per_m2": 11.3, "asymmetry": 0.13, "Vzz_axis": "towards a neighbouring Te", "isotope": "17O", "quadrupole_coupling_size_MHz": 6.99, "highest_NQR_line_MHz": 2.09}}}, "ground_state": {"method": "r²SCAN", "program": "our DFT code", "energy_above_hull_meV_per_atom": 5, "magnetic_order_without_4f_moments": "none"}, "notes_on_the_results": {"notes": ["In 10²¹ V/m², Vzz comes out as −9.4 (asymmetry 0.67) at Nd1 and −11.2 (asymmetry 0.14) at Nd2. That isn't given as a value, since the 4f electrons are frozen as a round shell, which leaves out their own gradient.", "By Löwdin's projections, O10's p orbital along the axis of Vzz holds 1.44 electrons, and the two across it 1.80 each on average; O12's p orbital along the axis of Vzz holds 1.46 electrons, and the two across it 1.78 each on average; O8's p orbital along the axis of Vzz holds 1.46 electrons, and the two across it 1.78 each on average. These counts move charge from anions to cations, so they compare only between sites with like neighbours, and to about 0.03 electron. In our tests such counts followed large changes of a gradient, but not always those of about 10%.", "Where the asymmetry is near 1, Vzz's sign and axis say little."]}, "run_times": {"this_property": ["Our DFT code, r²SCAN single point with electric field gradients (42 atoms, 60 k-points): 52 s on 16 vCPUs (Intel Xeon).", "Our DFT code, r²SCAN single point (42 atoms, 60 k-points): 1.7 min on 16 vCPUs (Intel Xeon).", "Together these used 41 vCPU-minutes."]}}